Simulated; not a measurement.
{"formula": "Rb2CuTaSe4", "space_group": "Fddd", "property": "point defect", "of": {"defect": "Rb on Cu's site"}, "method": {"name": "r²SCAN+rVV10 supercell at one k-point, searched from several starting structures in PBEsol, corrected for its size, and set against HSE06's band edges", "program": "VASP 6.6.1, with our DFT code for the band edges and the permittivity, and pydefect 0.10.1 for the correction"}, "notes": ["Charges from +2 to −2 were calculated, in a supercell of 48 atoms whose images lie 11.0 Å apart. There, at one mean-value k-point, away from Γ, VASP relaxed 18 defect structures with PBEsol, and then, with r²SCAN+rVV10, the best at each charge that the defect held. A relaxation stops, often at its first step in the second functional, once it is predicted to gain under 4 meV more in the first or 8 meV in the second, and that gain is counted. One that runs out of steps may have up to 50 meV left. The size correction (after Kumagai and Oba) uses a static permittivity of 6.3 to 7.5 by axis.", "The remaining notes are on the crystal's structure and ground state.", "r²SCAN+rVV10 puts Cu's and Ag's filled d levels too high, so such a compound's gap is typically 0.6 to 1.1 eV too narrow, and can close."], "caution": "Some of these results are doubtful; see the notes after them.", "structure": {"origin_choice": 2, "cell": {"a": 5.737, "b": 13.816, "c": 24.436}, "sites": [["Rb", "16g", 0.125, 0.125, 0.4457], ["Cu", "8a", 0.125, 0.125, 0.125], ["Ta", "8b", 0.125, 0.125, 0.625], ["Se", "32h", 0.1198, 0.2747, 0.9314]], "relaxed_in": "r²SCAN+rVV10", "starting_structure": "a measured one from the Crystallography Open Database"}, "values": {"stable_charges": null, "transition_levels": null, "formation_energy_with_fermi_level_at_valence_band_top_eV": null, "formation_energy_with_fermi_level_in_mid_gap_eV": null}, "ground_state": {"method": "r²SCAN+rVV10", "program": "our DFT code", "energy_above_hull_meV_per_atom": 0, "magnetic_order": "none"}, "notes_on_the_results": {"notes": ["The band edges are HSE06's, by our DFT code, 2.9 eV apart. Aligned by the mean electrostatic potential, HSE06's valence-band top lies 0.42 eV below r²SCAN+rVV10's, and its conduction-band bottom 0.24 eV above r²SCAN+rVV10's, whose gap is 2.24 eV with the supercell's settings. These values leave out spin–orbit coupling, which narrows the ground state's gap by 0.04 eV. Unless it is said below, a deep level stays put while those edges move, so its depth changes by that edge's shift.", "The defect's levels aren't settled, since at a charge of −2 the whole cell rearranged. Started from the same rearrangement, the perfect supercell gains nothing that matters in PBEsol, so the rearrangement is the defect's own, and reaches too far for this cell.", "The study goes on without counting those runs of the defect, so none of the numbers below is settled. That leaves no calculated state at a charge of −2, though one there may be stable. It may lie far lower, so any formation energy below may be far too high, and any charge beyond those that were calculated is a guess. As the Fermi level rises through the gap, the defect's charge goes from +1 to 0. (+1/0) lies 0.43 eV above the valence-band top and 2.48 eV below the conduction-band bottom: its hole traps itself on a single Cu (one with 4 Se neighbours). That comes from the closed shell's own orbital, counted from the band edge, which avoids the self-interaction that spreads such a carrier. This level moves with that edge, so HSE06's shift is no part of its depth. In our tests a carrier that spreads this far over its neighbours came out 0.2 to 0.3 eV too deep in a cell of the usual size. This study doesn't try the perfect crystal, which may trap a hole as deeply by itself.", "At a charge of 0, it has 4 Se at 3.04 to 3.28 Å, 2 Rb at 3.53 Å and 1 Ta at 3.56 Å, where Cu had 4 Se at 2.44 Å and 2 Ta at 2.87 Å (of which 1 Ta is now 4.25 Å away and 2 Se are now 3.92 to 4.44 Å away), and lies 2.4 Å off the site, and one Se atom has moved 1.0 Å off its site. At a charge of +1 the defect has the trapped hole. 33% of its orbital is on one Cu, with 38% in all on four Se nearby. The Cu's 4 bonds to Se, of 2.44 Å, shorten by 0.04 Å.", "Formation energy, not settled: 2.18 eV with the Fermi level in mid-gap (1.76 eV at the valence-band top and 2.18 eV at the conduction-band bottom), under the conditions of growth that favour the defect most, with chemical potentials, counted from the elements at 0 K, of −1.88 eV for Rb and 0.00 eV for Cu, in equilibrium with solid Rb₃TaSe₄ (structure by analogy). Under the conditions that favour it least, it costs 0.20 eV more.", "At a charge of +1 the defect can capture an electron from the conduction-band bottom, which frees 2.48 eV. Its luminescence isn't settled, since its levels aren't, so these numbers are only for information. The atoms then move, by 4.4 amu^½ Å in mass-weighted distance, and give 0.25 eV to phonons, so the emission peaks at 2.24 eV. Of that relaxation, 0.12 eV is the correction for the cell's size, mostly for the ions' polarisation beyond it. The motion and its forces are only those within the cell. By the forces that set off that motion, the phonons' mean energy is 17 meV, and so the Huang–Rhys factor is 14. That makes the band 0.15 eV wide at half its height in the cold, and 0.27 eV at 300 K. The two states' parabolas cross 5.1 eV up, which is the classical barrier to capture without light. Any error in HSE06's gap passes into these energies.", "At a charge of +2, +1 and −2 at least one starting structure didn't settle, or rearranged the whole cell, and is left out.", "At a charge of 0 it has moved so far that it is really an interstitial beside a vacancy. An electron that might trap itself beside it wasn't sought. Only the nearest neighbours are listed, so longer bonds may be left out."], "on_the_method": {"known_error": "This sort of defect wasn't checked systematically, but donors' levels deeper than 0.1 eV were 0.4 eV from measured ones on average, and anion vacancies' 0.6 eV; formation energies were 0.5 eV off for Schottky and Frenkel pairs, nearly all in halides, and a like calculation of neutral oxygen vacancies was 0.8 eV off."}}, "run_times": {"this_property": ["Our DFT code, r²SCAN single point, 2 runs (16 atoms): 17 s (20 k-points) and 29 s (80 k-points) on 4 vCPUs (AMD EPYC).", "Our DFT code, r²SCAN single point with band energies, 2 runs (16 atoms, 20 k-points): 12 s (bands at 27 k-points) and 17 s (bands at 64 k-points) on 16 vCPUs (AMD EPYC).", "Our DFT code, HSE06 single point with band energies (16 atoms, 24 k-points, bands at 4 k-points): 3.4 min on 16 vCPUs (Intel Xeon).", "Our DFT code, r²SCAN single point with band energies (16 atoms, 75 k-points, bands at 4 k-points): 32 s on 4 vCPUs (Intel Xeon).", "Our DFT code, r²SCAN DFPT Γ-point phonons, permittivity and Born charges with their ground state (16 atoms, 40 k-points, further k-points of its own for the field's response): 76 s on 16 vCPUs (Intel Xeon).", "pydefect, finite-size charge corrections, 24 runs: 2 to 5 s each on 4 vCPUs (AMD EPYC), summing to 70 s.", "Its runs, timed or not, include those on the perfect crystal, and any on an element, but not those behind its hull of competing phases."]}}